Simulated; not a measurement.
{"formula": "MnCrO4", "space_group": "P2/c", "property": "plasma frequency and Fermi velocity", "method": {"name": "r²SCAN+U (U = 1.7 eV on Mn and 1 eV on Cr)", "program": "The DFT code and BoltzTraP2 26.3.1", "known_error": "In our tests on 28 metals, its plasma frequencies missed the measured ones by 13% in the median and were mostly too high, most of all in the magnets Fe and FeSn, at 1.7 and 2.6 times the measured."}, "notes": ["BoltzTraP2 interpolated the bands from 1372 irreducible k-points. The sums over the Fermi surface are at 300 K, without spin–orbit coupling. The plasma frequency is Drude's, unscreened. All electrons are taken to have one mean free path λ, which isn't calculated. Correlations that make electrons heavier are left out.", "These figures depend on the U, and this method can leave a real Mott insulator metallic.", "These are the figures of the magnetic order that is given, and can change much with that order.", "The remaining notes are on the crystal's structure and ground state.", "r²SCAN+U can choose the wrong magnetic order, or give one to a crystal that really has none."], "caution": "Some of these results are doubtful; see the notes after them.", "structure": {"cell": {"a": 4.287, "b": 5.316, "c": 4.881, "beta": 89.3}, "sites": [["Mn", "2e", 0, 0.142, 0.25], ["Cr", "2f", 0.5, 0.6405, 0.25], ["O", "4g", 0.2345, 0.1144, 0.9191], ["O", "4g", 0.2622, 0.3873, 0.4172]], "relaxed_in": "r²SCAN+U (U = 1.7 eV on Mn and 1 eV on Cr)", "starting_structure": "a guess, made by putting other elements into another crystal's structure, and relaxing or resizing it with learned potentials"}, "values": {"plasma_frequency_eV": 0.62, "rms_fermi_velocity_1e5_m_per_s": 1.26, "resistivity_times_mean_free_path_1e-16_ohm_m2": 176, "lowest_plasma_frequency_eV": 0.33, "highest_plasma_frequency_eV": 0.95, "resistivity_times_mean_free_path_along_best_axis_1e-16_ohm_m2": 79.9, "resistivity_times_mean_free_path_along_worst_axis_1e-16_ohm_m2": 479, "spin_polarisation_of_current_percent": 100}, "ground_state": {"method": "r²SCAN+U", "program": "dft", "energy_above_hull_meV_per_atom": 46, "magnetic_order": "ferromagnetic"}, "notes_on_the_results": {"notes": ["The plasma frequency is 0.95 eV at 15° from [10−1], 0.36 along b and 0.33 at 8° from [101], with a root mean square of 0.62.", "The resistivity times λ is 79.9 × 10⁻¹⁶ Ω m² at 16° from [10−1], 408 along b and 479 at 8° from [101], with a harmonic mean of 176.", "The mean plasma frequency is 0.62 eV for the majority spin and 0.00 eV for the minority spin, which add in squares. In these sums the two spins have 0.09 and 0.00 states per eV and atom. With one relaxation time, the current's spin polarisation is 100%, in favour of the majority spin.", "In this method it has few carriers, whose number rests on a slight overlap of the bands, so these figures are only rough.", "The remaining notes are on the crystal's structure and ground state.", "The gap depends on the magnetic order: on the k-points of the final runs in r²SCAN+U, an order with opposed spins at +10.1 meV per Mn or Cr atom has a gap of about 0.4 eV, where the given order has none.", "The crystal comes out as a metal with its U, which suits insulators: a U favours moments, and an order of charges or orbitals that would open a gap can be missed."]}, "run_times": {"this_property": ["r²SCAN+U single point with band energies, 6 runs (12 atoms, 864 k-points, spin-polarised): from 17 s to 31 s (both of those: bands at 320 k-points) on 16 vCPUs (AMD EPYC), summing to 2.4 min.", "BoltzTraP2, band interpolation and Boltzmann transport, 3 runs (12 atoms, 5 bands): from 3 s (196 irreducible k-points) to 10 s (1,372 irreducible k-points) on 4 vCPUs (AMD EPYC), summing to 17 s.", "Together these used 40 vCPU-minutes."]}}